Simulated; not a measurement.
{"series": "XPS lines: the O vacancy in a stack of amorphous Al₂O₃ on amorphous InGaZn₄O₇, by its depth at interface 2, amorphous InGaZn₄O₇ over amorphous Al₂O₃", "what_changes": "its depth. The atom with the hole differs too, as each member says", "about": "These values are gathered from the members' own records, and the series may have further members that aren't given here. A pair of members is compared in the methods that have both. The methods disagree on it if two put it in opposite orders, each by more than any stated margin, and it's otherwise too close to tell if one is within that margin. Signs are counted likewise. A percentage is null where the mean size is within the margin. Agreement between methods doesn't show that they're right.", "quantities": [{"quantity": "the change that the defect makes in an atom's O 1s binding energy, in eV, with the defect in charge +2", "methods_and_checks": ["XPS binding energies by ΔSCF in VASP 6.6.1, with plane waves to 420 eV and PAW potentials, in the screened hybrid HSE06, the meta-GGA r²SCAN and the GGA PBEsol, each self-consistent. A binding energy is the total energy with one core electron taken from one atom, less the ground state's, with the atoms held. The valence electrons relax about the hole. The hole is spherical and has no spin, and the other core electrons are frozen, so there are no multiplets, spin–orbit splittings, satellites or widths. The structures were relaxed beforehand in our DFT code's HSE06. The runs have the one k-point (¼, ¼, ¼). The electron leaves the cell, and the hole's periodic images are removed by this study's own solution of Komsa and Pasquarello's model, with the layers' calculated optical permittivities. That leaves a lone hole at its nearest interface, with the thick layer on each side going on for ever, and with any layer of under 8.5 Å between them as it is. No layer has free carriers. The defect has the lowest form that a search found near its site, from starts that were built by rule or proposed by learned potentials. It's named as it was built, and its bonds show what it became. Only a few of the added and near atoms have a hole. Most near ones were picked for a bond to an added atom or for the largest change of their potential in our DFT code, so they aren't typical. Each charge has the spin that a search for lower electronic states found in our DFT code, and keeps it with the hole. Of the charges that stayed at the defect, those given are up to three that HSE06 has lowest as the Fermi level crosses the upper half of the gap of amorphous InGaZn₄O₇, with the one at its top, and the neutral one of a bare O vacancy. None under −4 was tried, and those over +4 only for some impurities and added protons. The defect's own images are removed by that model too, with static permittivities, and its cell is lined up with the clean stack at the far atoms. Each binding energy is calculated as a difference from the same line in a gas, and put on an absolute scale by the measured O 1s at 539.9 eV in H₂O (as given in Huang, J. Chem. Theory Comput., 20, 7990, 2024). A shift uses no measured value. The valence edge of amorphous InGaZn₄O₇ is its bulk's, at the layer's middle in the clean stack, in each functional's own bands, and a crystal's includes spin–orbit coupling. Its distance from this cell's last filled level is our DFT code's, with r²SCAN's for PBEsol. A measurement from the Fermi level is higher by that level's height over the edge. Against measurements, this study's HSE06 values (r²SCAN's at metals) were off on average by 0.32 eV (28.4%) in 55 shifts of atoms at interfaces or defects (with the right sign in 50 of the 51 of 0.3 eV or more), 0.33 eV (12.1%) in 16 shifts between layers (with the right sign in 16 of the 16 of 0.3 eV or more) and 0.42 eV (42% of a typical shift of 1 eV) in 38 lines counted from another element's or from a metal's Fermi level. Our marks are 25% with nine right signs in ten for each of the first two groups, and 0.5 eV for the third. By those, the first misses. Without GeO₂'s values, whose miss led us to change Ge's PAW file, the first group was 0.29 eV (26.6%) off, and the first misses. 49 more measured values have no calculated one. A measured peak's assignment to a bonding is itself often inferred, and some were measured on another shell, as Ga's and Ge's 3d. Of the shifts in the first two groups, O's 12 were 0.50 eV (32.1%) off. As a test of the frozen core, HSE06's shifts between gas molecules were set against all-electron ΔSCF in PySCF: O 1s was, on average over 15 shifts, 0.02 eV (1%) off. Each value is one atom's, in one small model, and atoms of one bonding differ by a few tenths of an eV in a glass. The core is frozen but for the hole."], "members": [{"member": "a vacancy of O (built at O210), 5.1 Å into the amorphous Al₂O₃ from interface 2: O100, 1.9 Å from the defect's centre, with bonds to three Al", "note": "With the defect in charge +2, 5 bonds beyond the defect's own atoms have formed or broken, so the changes include a rearrangement of the stack.", "HSE06": 2.04, "r²SCAN": 2.0, "PBEsol": 1.87}, {"member": "a vacancy of O (built at O210), 5.1 Å into the amorphous Al₂O₃ from interface 2: O227, 4.3 Å from the defect's centre, with bonds to three Al", "note": "With the defect in charge +2, 5 bonds beyond the defect's own atoms have formed or broken, so the changes include a rearrangement of the stack.", "HSE06": 0.76, "r²SCAN": 0.74, "PBEsol": 0.69}, {"member": "a vacancy of O (built at O226), 1.4 Å into the amorphous InGaZn₄O₇ from interface 2: O139, 2.1 Å from the defect's centre, with bonds to three In", "HSE06": 0.97, "r²SCAN": 0.91, "PBEsol": 0.84}, {"member": "a vacancy of O (built at O226), 1.4 Å into the amorphous InGaZn₄O₇ from interface 2: O68, 4.6 Å from the defect's centre, with bonds to two Al, one Ga and one Zn", "HSE06": 0.88, "r²SCAN": 0.84, "PBEsol": 0.81}], "agreement": {"margin": 0.1, "all methods": {"on_each_member's_sign": {"agree": 4, "disagree": 0}, "on_each_pair's_order": {"agree": 4, "disagree": 0, "too_close_to_tell": 2}}, "r²SCAN against HSE06": {"on_each_member's_sign": {"agree": 4, "disagree": 0}, "on_each_pair's_order": {"agree": 4, "disagree": 0, "too_close_to_tell": 2}, "mean_difference": -0.04, "mean_absolute_difference_as_percent_of_the_mean_size": 3.4, "mean_absolute_difference_in_changes_between_members_as_percent_of_their_mean_size": 3.1}, "PBEsol against HSE06": {"on_each_member's_sign": {"agree": 4, "disagree": 0}, "on_each_pair's_order": {"agree": 5, "disagree": 0, "too_close_to_tell": 1}, "mean_difference": -0.11, "mean_absolute_difference_as_percent_of_the_mean_size": 9.5, "mean_absolute_difference_in_changes_between_members_as_percent_of_their_mean_size": 9.2}}}, {"quantity": "the change that the defect makes in an atom's O 1s binding energy, in eV, with the defect in charge 0", "methods_and_checks": ["XPS binding energies by ΔSCF in VASP 6.6.1, with plane waves to 420 eV and PAW potentials, in the screened hybrid HSE06, the meta-GGA r²SCAN and the GGA PBEsol, each self-consistent. A binding energy is the total energy with one core electron taken from one atom, less the ground state's, with the atoms held. The valence electrons relax about the hole. The hole is spherical and has no spin, and the other core electrons are frozen, so there are no multiplets, spin–orbit splittings, satellites or widths. The structures were relaxed beforehand in our DFT code's HSE06. The runs have the one k-point (¼, ¼, ¼). The electron leaves the cell, and the hole's periodic images are removed by this study's own solution of Komsa and Pasquarello's model, with the layers' calculated optical permittivities. That leaves a lone hole at its nearest interface, with the thick layer on each side going on for ever, and with any layer of under 8.5 Å between them as it is. No layer has free carriers. The defect has the lowest form that a search found near its site, from starts that were built by rule or proposed by learned potentials. It's named as it was built, and its bonds show what it became. Only a few of the added and near atoms have a hole. Most near ones were picked for a bond to an added atom or for the largest change of their potential in our DFT code, so they aren't typical. Each charge has the spin that a search for lower electronic states found in our DFT code, and keeps it with the hole. Of the charges that stayed at the defect, those given are up to three that HSE06 has lowest as the Fermi level crosses the upper half of the gap of amorphous InGaZn₄O₇, with the one at its top, and the neutral one of a bare O vacancy. None under −4 was tried, and those over +4 only for some impurities and added protons. The defect's own images are removed by that model too, with static permittivities, and its cell is lined up with the clean stack at the far atoms. Each binding energy is calculated as a difference from the same line in a gas, and put on an absolute scale by the measured O 1s at 539.9 eV in H₂O (as given in Huang, J. Chem. Theory Comput., 20, 7990, 2024). A shift uses no measured value. The valence edge of amorphous InGaZn₄O₇ is its bulk's, at the layer's middle in the clean stack, in each functional's own bands, and a crystal's includes spin–orbit coupling. Its distance from this cell's last filled level is our DFT code's, with r²SCAN's for PBEsol. A measurement from the Fermi level is higher by that level's height over the edge. Against measurements, this study's HSE06 values (r²SCAN's at metals) were off on average by 0.32 eV (28.4%) in 55 shifts of atoms at interfaces or defects (with the right sign in 50 of the 51 of 0.3 eV or more), 0.33 eV (12.1%) in 16 shifts between layers (with the right sign in 16 of the 16 of 0.3 eV or more) and 0.42 eV (42% of a typical shift of 1 eV) in 38 lines counted from another element's or from a metal's Fermi level. Our marks are 25% with nine right signs in ten for each of the first two groups, and 0.5 eV for the third. By those, the first misses. Without GeO₂'s values, whose miss led us to change Ge's PAW file, the first group was 0.29 eV (26.6%) off, and the first misses. 49 more measured values have no calculated one. A measured peak's assignment to a bonding is itself often inferred, and some were measured on another shell, as Ga's and Ge's 3d. Of the shifts in the first two groups, O's 12 were 0.50 eV (32.1%) off. As a test of the frozen core, HSE06's shifts between gas molecules were set against all-electron ΔSCF in PySCF: O 1s was, on average over 15 shifts, 0.02 eV (1%) off. Each value is one atom's, in one small model, and atoms of one bonding differ by a few tenths of an eV in a glass. The core is frozen but for the hole."], "members": [{"member": "a vacancy of O (built at O210), 5.1 Å into the amorphous Al₂O₃ from interface 2: O100, 2.2 Å from the defect's centre, with bonds to three Al", "HSE06": 0.19, "r²SCAN": 0.2, "PBEsol": 0.21}, {"member": "a vacancy of O (built at O210), 5.1 Å into the amorphous Al₂O₃ from interface 2: O227, 4.5 Å from the defect's centre, with bonds to three Al", "HSE06": -0.04, "r²SCAN": -0.03, "PBEsol": -0.02}, {"member": "a vacancy of O (built at O226), 1.4 Å into the amorphous InGaZn₄O₇ from interface 2: O139, 2.4 Å from the defect's centre, with bonds to three In", "HSE06": 0.1, "r²SCAN": 0.1, "PBEsol": 0.11}, {"member": "a vacancy of O (built at O226), 1.4 Å into the amorphous InGaZn₄O₇ from interface 2: O68, 4.7 Å from the defect's centre, with bonds to two Al and one Ga", "HSE06": -0.04, "r²SCAN": -0.03, "PBEsol": -0.02}], "agreement": {"margin": 0.1, "all methods": {"on_each_member's_sign": {"agree": 1, "disagree": 0, "too_close_to_tell": 3}, "on_each_pair's_order": {"agree": 4, "disagree": 0, "too_close_to_tell": 2}}, "r²SCAN against HSE06": {"on_each_member's_sign": {"agree": 1, "disagree": 0, "too_close_to_tell": 3}, "on_each_pair's_order": {"agree": 4, "disagree": 0, "too_close_to_tell": 2}, "mean_difference": 0.0075, "mean_absolute_difference_as_percent_of_the_mean_size": null, "mean_absolute_difference_in_changes_between_members_as_percent_of_their_mean_size": 3.6}, "PBEsol against HSE06": {"on_each_member's_sign": {"agree": 1, "disagree": 0, "too_close_to_tell": 3}, "on_each_pair's_order": {"agree": 4, "disagree": 0, "too_close_to_tell": 2}, "mean_difference": 0.0175, "mean_absolute_difference_as_percent_of_the_mean_size": null, "mean_absolute_difference_in_changes_between_members_as_percent_of_their_mean_size": 3.6}}}]}